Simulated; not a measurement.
{"formula": "Ca6Ag2Al", "space_group": "Fmmm", "property": "plasma frequency and Fermi velocity", "method": {"name": "r²SCAN", "program": "The DFT code and BoltzTraP2 26.3.1", "known_error": "In our tests on 28 metals, its plasma frequencies missed the measured ones by 13% in the median and were mostly too high, most of all in the magnets Fe and FeSn, at 1.7 and 2.6 times the measured."}, "notes": ["BoltzTraP2 interpolated the bands from 938 irreducible k-points. The sums over the Fermi surface are at 300 K, without spin–orbit coupling. The plasma frequency is Drude's, unscreened. All electrons are taken to have one mean free path λ, which isn't calculated. Correlations that make electrons heavier are left out."], "values": {"plasma_frequency_eV": 2.85, "rms_fermi_velocity_1e5_m_per_s": 4.29, "resistivity_times_mean_free_path_1e-16_ohm_m2": 28.5, "lowest_plasma_frequency_eV": 2.12, "highest_plasma_frequency_eV": 3.85, "resistivity_times_mean_free_path_along_best_axis_1e-16_ohm_m2": 17.3, "resistivity_times_mean_free_path_along_worst_axis_1e-16_ohm_m2": 42.5}, "structure": {"cell": {"a": 5.275, "b": 13.372, "c": 15.845}, "sites": [["Ca", "8h", 0, 0.3616, 0], ["Ca", "16m", 0, 0.1331, 0.169], ["Ag", "8i", 0, 0, 0.3424], ["Al", "4a", 0, 0, 0]], "relaxed_in": "r²SCAN", "starting_structure": "a calculated one from the Alexandria database"}, "ground_state": {"method": "r²SCAN", "program": "dft", "energy_above_hull_meV_per_atom": 40, "magnetic_order": "none"}, "notes_on_the_results": {"notes": ["The plasma frequency is 3.85 eV along b, 2.26 along a and 2.12 along c, with a root mean square of 2.85. On their own k-mesh, these sums have 0.53 states per eV and atom at the Fermi level.", "The resistivity times λ is 17.3 × 10⁻¹⁶ Ω m² along b, 42.0 along a and 42.5 along c, with a harmonic mean of 28.5."]}, "run_times": {"this_property": ["r²SCAN single point with band energies, 7 runs (9 atoms, 192 k-points): from 9 s (bands at 350 k-points) to 38 s (bands at 938 k-points) on 16 vCPUs, summing to 2.5 min.", "BoltzTraP2, band interpolation and Boltzmann transport, 4 runs (9 atoms, 7 bands): from 3 s (70 irreducible k-points) to 7 s (938 irreducible k-points) on 4 vCPUs (Intel Xeon), summing to 17 s.", "Together these used 42 vCPU-minutes."]}}